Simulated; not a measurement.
{"formula": "La5ZnIn4", "space_group": "P4/mmm", "property": "magnetic ground state among collinear orders", "method": {"name": "r²SCAN", "program": "dft", "known_error": "On metals with no moment on V to Ni or in an f shell in our tests, it told rightly whether a magnet has a net moment or is an antiferromagnet in 4 of 7, gave moments to 7 of 18 that have no magnetic order, and made weak magnets' moments several times too large. Its competing phases and elements may have used any of our builds. Put on one zero, their energies agreed within 0.13 meV per atom in nine of ten, but about one magnetic run in fifty ended in another state."}, "notes": ["The moments are spins alone, and a site's is that within a sphere whose radius is about 0.4 of its atom's shortest bond.", "A label such as La1 counts that element's sites, in the structure's order.", "The polarisation is averaged over about 0.1 eV, and is negative since it favours the spin of the negative moments."], "caution": "Some of these results are doubtful; see the notes after them.", "structure": {"cell": {"a": 3.831, "c": 20.495}, "sites": [["La", "1a", 0, 0, 0], ["La", "2g", 0, 0, 0.2069], ["La", "2g", 0, 0, 0.4129], ["Zn", "1d", 0.5, 0.5, 0.5], ["In", "2h", 0.5, 0.5, 0.1038], ["In", "2h", 0.5, 0.5, 0.3113]], "relaxed_in": "r²SCAN", "starting_structure": "a calculated one from the Alexandria database"}, "values": {"magnetic_order": "ferrimagnetic", "kind_of_order_is_decided_in_this_method": false, "net_moment_μB_per_formula_unit": 0.01, "magnetisation_T": 0.0, "site_moments_μB": {"La1": -0.06, "La2": 0.04}, "spin_polarisation_at_fermi_level_percent": -3, "list_of_orders": [{"order": "weak moments", "energy_meV_per_magnetic_atom": 0}, {"order": "no moments", "energy_meV_per_magnetic_atom": 0.9}]}, "ground_state": {"method": "r²SCAN", "program": "dft", "energy_above_hull_meV_per_atom": 18}, "notes_on_the_results": {"notes": ["By their coarse meshes of k-points, the list's energies can be several meV off.", "The magnetic order is undecided, since the lowest states are too close to rank with confidence. The values are for one of them. Spins are parallel out to 3.83 Å, and opposed in all of the La1–La2 pairs at 4.24 Å and in none of the La1–La1 pairs at 5.42 Å. DFT often gives a metal weak moments that the real one lacks, so this one's may not be real.", "No state is clearly lower than this one, of those found from nine collinear starts. The list's distances and energies, per magnetic atom, are from rougher runs with fewer k-points, on the structure relaxed from parallel spins. With the full k-points, and relaxed only where that promised a gain, the best other state whose large spins aren't parallel, which has no moments, lies 0.2 meV per magnetic atom higher. One rougher run, whose opposed spins are slight within the atomic spheres, ended 0.5 meV per magnetic atom below parallel spins, and isn't counted among the other states. The atoms that count as magnetic here are 3/5 of the La."]}}